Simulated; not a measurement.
{"formula": "Sc8RhSn2", "space_group": "Immm", "property": "electric field gradients and quadrupole couplings", "method": {"name": "r²SCAN", "program": "dft", "known_error": "In our tests on 74 crystals, none a known magnet or with a U, 83 quadrupole couplings lay typically 10% from the measured ones, but small ones can be far off, and in four salts with nearly degenerate d orbitals Fe's Mössbauer splittings were mostly 1.6 to 3 times too large."}, "notes": ["The gradients are for atoms at rest. Vzz is the tensor's principal value of largest size. A coupling is the size of eQVzz/h, for the isotope's tabulated quadrupole moment Q (Stone, IAEA, INDC(NDS)-0833, 2021). A site's number counts its element's sites in the structure's order.", "Spin–orbit coupling is left out, which can move the gradients at and beside Sn. In our tests it moved some heavy elements' by next to nothing, and Bi's in Bi₂Se₃ by over half.", "The gradients are those of the magnetic state, whose order, uneven filling of the orbitals or slight distortion can give a site a gradient or an asymmetry that the structure's symmetry forbids. Where it makes a site's atoms differ, the largest is given. An NQR line leaves out the hyperfine field of that order, which would split it.", "The remaining notes are on the crystal's structure and ground state.", "r²SCAN can give a metal moments that are too large, or that the real one lacks, and can choose the wrong order."], "caution": "Some of these results are doubtful; see the notes after them.", "structure": {"cell": {"a": 5.064, "b": 6.564, "c": 14.759}, "sites": [["Sc", "4g", 0, 0.2518, 0], ["Sc", "4i", 0, 0, 0.1857], ["Sc", "8l", 0, 0.2414, 0.3696], ["Rh", "2b", 0, 0.5, 0.5], ["Sn", "4j", 0.5, 0, 0.3144]], "relaxed_in": "r²SCAN", "starting_structure": "a calculated one from the Alexandria database"}, "values": {"sites": {"Sc1": {"Vzz_1e21_V_per_m2": 0.59, "asymmetry": 0.94, "Vzz_axis": "along b (towards a neighbouring Sc)", "isotope": "45Sc", "quadrupole_coupling_size_MHz": 3.15, "highest_NQR_line_MHz": 0.61}, "Sc2": {"Vzz_1e21_V_per_m2": 1.31, "asymmetry": 0.84, "Vzz_axis": "along b (towards a neighbouring Sn)", "isotope": "45Sc", "quadrupole_coupling_size_MHz": 6.97, "highest_NQR_line_MHz": 1.38}, "Sc3": {"Vzz_1e21_V_per_m2": -3.1, "asymmetry": 0.61, "Vzz_axis": "towards a neighbouring Rh", "isotope": "45Sc", "quadrupole_coupling_size_MHz": 16.5, "highest_NQR_line_MHz": 3.4}, "Rh": {"Vzz_1e21_V_per_m2": -12.2, "asymmetry": 0.57}, "Sn": {"Vzz_1e21_V_per_m2": -3.7, "asymmetry": 0.57}}}, "ground_state": {"method": "r²SCAN", "program": "dft", "energy_above_hull_meV_per_atom": 77, "magnetic_order": "ferromagnetic"}, "notes_on_the_results": {"notes": ["At Rh and Sn, a coarser mesh of k-points may change the gradient by up to a quarter, or by 0.04 × 10²¹ V/m² where it is small.", "Where the asymmetry is near 1, Vzz's sign and axis say little."]}, "run_times": {"this_property": ["r²SCAN single point with electric field gradients, 2 runs (11 atoms, spin-polarised): 53 s (432 k-points) and 2.1 min (960 k-points) on 16 vCPUs (AMD EPYC)."]}}